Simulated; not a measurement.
{"formula": "SrSnO3", "space_group": "C2/m", "property": "orbital make-up of the electronic states", "method": {"name": "r²SCAN, with Löwdin's projections of the states", "program": "our DFT code", "known_error": "In our tests on 61 crystals, our DFT code and VASP agreed within 0.05 eV on a centre and 1 point on a share nine times in ten, but another choice of orbitals often changes a share by 10 to 60% of itself, and typically moves a centre by 0.1 eV, or by 0.3 for an early metal's d and 0.7 for a metal's p."}, "notes": ["Our DFT code projects the states on free atoms' orbitals, made orthogonal by Löwdin's method, and our own script averages over energy, so counts and shares are approximate.", "A shell's centre is the mean energy of the middle 80% of its filled states, over all its element's atoms, and its marks are the means around their 10% and 90% points. Its count includes its share of the bonds, so a formally empty shell has one too.", "What a shell has below the lowest energy that is counted, as in the 2s bands of N, O and F, is left out, so its count can be short.", "Energies are from the valence-band top, and states are counted down to −12 eV, or −17 for Sn 5s. A shell may have gaps between its marks, so its centre is a mean and needn't be a level. Weight in a distant band can pull a mark far out, and the centre too.", "The shares of the highest filled and the lowest empty state are means over any states that are degenerate with them. Those within 0.3 eV can differ, since a flatter band nearby can outweigh that state.", "The empty d shell of Sr is projected on for the shares, and not for the counts.", "The d shell of Sr is wide enough to take in part of the neighbours' states, so its weight in the filled states can be too high.", "These states are calculated without spin–orbit coupling, which would split Sn 5p.", "The remaining notes are on the crystal's structure and ground state.", "The gap in r²SCAN is typically 20 to 30% too narrow, by our tests."], "caution": "Some of these results are doubtful; see the notes after them.", "values": {"filled_shells": {"Sn 5s": {"electrons_per_atom": 0.7, "centre_eV": -5.95, "lower_mark_eV": -8.6, "upper_mark_eV": -4.0}, "Sn 5p": {"electrons_per_atom": 0.9, "centre_eV": -3.2, "lower_mark_eV": -4.6, "upper_mark_eV": -1.7}, "O 2p": {"electrons_per_atom": 5.1, "centre_eV": -1.56, "lower_mark_eV": -4.4, "upper_mark_eV": -0.3}}, "shares_within_0.3_eV_of_the_valence_band_top_percent": {"O 2p": 94, "Sr 4d": 3, "the rest": 3}, "shares_within_0.3_eV_of_the_conduction_band_bottom_percent": {"Sn 5s": 26, "O 2p": 17, "Sn 5p": 1, "Sr 4d": 1, "the rest": 55}, "shares_of_the_highest_filled_state_percent": {"O 2p": 96, "Sr 4d": 1, "the rest": 3}, "shares_of_the_lowest_empty_state_percent": {"Sn 5s": 25, "O 2p": 14, "the rest": 60}}, "structure": {"cell": {"a": 11.281, "b": 3.937, "c": 6.753, "beta": 96.75}, "sites": [["Sr", "4i", 0.1287, 0, 0.3755], ["Sn", "4i", 0.3709, 0, 0.0871], ["O", "4i", 0.1757, 0, 0.9769], ["O", "4i", 0.3407, 0, 0.3733], ["O", "4i", 0.4461, 0, 0.8195]], "relaxed_in": "r²SCAN", "starting_structure": "a calculated one from the Alexandria database"}, "ground_state": {"method": "r²SCAN", "program": "our DFT code", "energy_above_hull_meV_per_atom": 124, "magnetic_order": "none"}, "notes_on_the_results": {"notes": ["The rest of the states lies in shells that aren't named, such as most elements' outer s, or in no orbital, as between the atoms. At the conduction-band bottom it is so large that the named shells are a poor description. Most metals' empty p shells aren't projected on, so their neighbours' counts and shares take in part of that weight.", "The remaining notes are on the crystal's structure and ground state.", "The crystal lies 124 meV per atom above another structure of this formula, a measured one (COD 9014162) in space group Pnma."]}, "run_times": {"this_property": ["Our DFT code, r²SCAN single point with density of states, 2 runs (10 atoms, 196 k-points, 2,025-point k-mesh for the density of states): 22 to 25 s each on 16 vCPUs (AMD EPYC).", "Of these, the runs added for the analysis of the shells (methods run: r²SCAN) used 5.9 vCPU-minutes.", "Of these, the runs added for the analysis of the band edges (methods run: r²SCAN) used 6.7 vCPU-minutes.", "A calculation may also rest on runs that weren't added for it."]}}